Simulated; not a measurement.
{"formula": "Rb3Na2UF9", "space_group": "P-3m1", "property": "band gap", "method": {"name": "HSE06, without phonons or spin–orbit coupling", "program": "dft", "known_error": "We have no test on such magnets, and in our tests on four magnetic dioxides of actinides HSE06 missed the measured gap by 0.3 eV on average."}, "notes": ["Spin–orbit coupling, which is left out, splits a partly filled f shell, and may change this gap markedly.", "The remaining notes are on the crystal's structure and ground state.", "The ground state's moments on uranium are the spins alone, without the orbital moments that spin–orbit coupling brings. The real moments on uranium, and their order, may be quite different, or they may vanish.", "r²SCAN+U can choose the wrong magnetic order, or give one to a crystal that really has none."], "caution": "Some of these results are doubtful; see the notes after them.", "values": {"band_gap_eV": 3.65, "gap_type": "direct", "valence_top_at": "A", "conduction_bottom_at": "A", "least_direct_gap_eV": 3.65, "band_gap_with_spin_orbit_eV": null, "sizes_of_the_largest_moments_within_atomic_spheres_μB": {"U": 1.66}}, "structure": {"cell": {"a": 6.202, "c": 8.144}, "sites": [["Rb", "1a", 0, 0, 0], ["Rb", "2d", "1/3", "2/3", 0.2465], ["Na", "2d", "1/3", "2/3", 0.8421], ["U", "1b", 0, 0, 0.5], ["F", "3e", 0.5, 0, 0], ["F", "6i", 0.1604, 0.8396, 0.6644]], "relaxed_in": "r²SCAN+U (U = 1 eV on uranium)", "starting_structure": "a calculated one from the Alexandria database"}, "ground_state": {"method": "r²SCAN+U", "program": "dft", "energy_above_hull_meV_per_atom": 65, "band_gap_eV": 2.27, "band_gap_with_spin_orbit_eV": 1.92, "magnetic_order": "ferromagnetic", "kind_of_order_is_decided_in_this_method": false}, "notes_on_the_results": {"notes": ["Both edges belong to the majority spin.", "The valence bands are as high at Γ, to within 0.01 eV.", "The conduction bands are as low at M, to within 0.01 eV.", "HSE06's state is the lower of two that were found with the d or f orbitals filled differently, by 32 meV per atom.", "HSE06 with spin–orbit coupling isn't set up here for magnets. The change that the coupling makes in r²SCAN+U would leave a gap of 3.29 eV, but what it does to this partly filled shell there needn't hold in HSE06.", "The remaining notes are on the crystal's structure and ground state.", "The magnetic order is undecided, since the lowest states are too close to rank with confidence."]}, "run_times": {"this_property": ["HSE06 single point with band energies, 2 runs (15 atoms, 36 k-points, bands at 3 k-points, spin-polarised): 1.7 to 3.3 min each on 16 vCPUs (Intel Xeon).", "PBEsol+U single point, 2 runs (15 atoms, 18 k-points, spin-polarised): 13 to 15 s each on 4 vCPUs (Intel Xeon).", "PBEsol+U search for the lowest filling of the orbitals (15 atoms, 18 k-points, spin-polarised, light settings): 44 s on 4 vCPUs (Intel Xeon).", "Together these used 85 vCPU-minutes."]}}